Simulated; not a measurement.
{"formula": "FeTiSbO6", "space_group": "P4_2nm", "property": "phonon spectrum", "method": {"name": "harmonic phonons by finite displacements in r²SCAN+U", "program": "The DFT code for the forces and phonopy 4.13 for the interpolation, with our own scripts for the force constants and sums", "known_error": "In our tests of r²SCAN on magnetic insulators, mostly with a U, the highest optical frequency at Γ, without any longitudinal shift, was typically 1% from the measured one and at worst 35% (17 crystals), and the entropy, which lacks the spins' part, up to 22% too low (4)."}, "notes": ["The force constants are from frozen waves at 8 distinct wavevectors, on a superlattice that is at least 9 Å across.", "Its magnetic state has less symmetry than its space group, as has any distortion that comes with it, which can split modes, and where it makes two kinds of one named point, the softer is listed.", "The LO–TO splitting is from Born charges and ε∞ found by perturbation theory with PBEsol+U, on the crystal as relaxed in PBEsol+U, with a U of 3.5 eV on Fe, so the longitudinal modes and the highest frequency are less sure than the rest.", "On a superlattice under 10 Å across the displacements may be off by 5% or more, since it has few of the long waves on which they rest.", "The sums over the modes are given whether or not the crystal survives to each temperature, and leave out anharmonicity, thermal expansion and the spins' part.", "An instability between the calculated wavevectors could be missed, as could a weak one to a uniform strain.", "The Debye temperature is that of a Debye spectrum with the same mean frequency, and can lie far from the usual one, which rests on the sound waves.", "The dispersion's lines are in the reciprocal axes of the conventional cell, and run from Γ up to the wave that doubles the primitive cell. A point with * is interpolated, which is least sure for the lowest branches, and can make a real mode imaginary. At ζ = 0 the longitudinal modes have their shift for that direction. On a superlattice under 10 Å across, a low mode with * can be off by half or more, as one was in our test of HfVGe. The moments make some equivalent directions unlike. Each line is only one of those, and its indices don't say which.", "The values leave out spin–orbit coupling.", "The remaining notes are on the crystal's structure and ground state.", "In our tests on oxides, the gap in r²SCAN with a U missed measured ones by 0.5 eV on average, and was about as often too wide as too narrow.", "r²SCAN+U can choose the wrong magnetic order, or give one to a crystal that really has none."], "structure": {"cell": {"a": 4.633, "c": 9.134}, "sites": [["Fe", "2a", 0, 0, 0], ["Ti", "2a", 0, 0, 0.3304], ["Sb", "2a", 0, 0, 0.6666], ["O", "4c", 0.1919, 0.1919, 0.4989], ["O", "4c", 0.1963, 0.1963, 0.171], ["O", "4c", 0.1983, 0.1983, 0.8299]], "relaxed_in": "r²SCAN+U (U = 2.5 eV on Fe and 1.4 eV on Ti)", "starting_structure": "a calculated one from the Materials Project"}, "values": {"has_imaginary_modes": false, "highest_frequency_cm-1": 793, "optical_frequencies_at_gamma_cm-1": [111, 111, 136, 136, 137, 166, 209, 233, 233, 254, 254, 254, 273, 273, 276, 297, 297, 298, 298, 307, 333, 344, 344, 345, 357, 374, 387, 416, 416, 418, 431, 431, 472, 472, 496, 529, 539, 539, 567, 571, 571, 572, 604, 604, 617, 619, 682, 702, 709, 759, 793], "frequencies_at_zone_boundary_cm-1": {"Z": [72, 72, 78, 78, 148, 148, 156, 156, 164, 164, 215, 215, 244, 244, 250, 250, 277, 277, 299, 299, 305, 305, 326, 326, 326, 326, 377, 377, 407, 407, 416, 416, 433, 433, 467, 467, 511, 511, 537, 537, 566, 566, 575, 575, 602, 602, 618, 618, 684, 684, 716, 716, 783, 783], "M": [96, 96, 117, 117, 129, 129, 134, 134, 203, 203, 220, 220, 256, 256, 272, 272, 290, 290, 302, 302, 303, 303, 307, 307, 336, 336, 363, 363, 390, 390, 412, 412, 419, 419, 461, 461, 483, 483, 511, 511, 517, 517, 551, 551, 572, 572, 605, 605, 706, 706, 743, 743, 767, 767], "A": [104, 104, 107, 107, 128, 128, 190, 194, 218, 218, 234, 234, 238, 242, 249, 249, 266, 267, 267, 276, 290, 293, 296, 305, 360, 360, 383, 387, 387, 391, 416, 416, 424, 441, 464, 464, 472, 475, 501, 501, 510, 528, 547, 547, 581, 581, 602, 602, 698, 709, 748, 748, 759, 769], "X": [125, 126, 153, 153, 164, 164, 174, 174, 181, 181, 191, 191, 240, 240, 258, 258, 264, 264, 291, 291, 301, 301, 327, 327, 339, 339, 378, 378, 387, 387, 406, 406, 445, 445, 461, 461, 485, 485, 508, 508, 524, 524, 580, 580, 631, 631, 648, 648, 674, 674, 727, 727, 783, 783], "R": [136, 136, 141, 141, 166, 166, 170, 170, 189, 189, 208, 208, 246, 246, 262, 262, 272, 272, 278, 278, 293, 293, 302, 302, 348, 348, 360, 360, 398, 398, 400, 400, 448, 448, 468, 468, 490, 490, 502, 502, 532, 532, 583, 583, 630, 630, 645, 645, 664, 664, 752, 752, 765, 765]}, "dispersion_cm-1": {"(ζ, 0, 0)": {"ζ = 0": [0, 0, 0, 111, 112, 136, 136, 137, 166, 209, 233, 243, 254, 254, 268, 273, 276, 297, 297, 297, 298, 307, 333, 333, 344, 345, 357, 374, 387, 398, 416, 416, 418, 431, 431, 472, 496, 520, 529, 539, 540, 567, 571, 571, 577, 604, 617, 619, 682, 702, 709, 756, 759, 793], "ζ = 1/4*": [75, 105, 121, 123, 133, 138, 147, 159, 169, 207, 212, 223, 237, 245, 256, 269, 275, 284, 288, 296, 309, 318, 324, 327, 338, 358, 365, 371, 386, 397, 402, 414, 432, 434, 439, 481, 489, 500, 515, 518, 526, 545, 581, 582, 598, 621, 624, 641, 691, 695, 698, 750, 768, 789], "ζ = 1/2": [125, 126, 153, 153, 164, 164, 174, 174, 181, 181, 191, 191, 240, 240, 258, 258, 264, 264, 291, 291, 301, 301, 327, 327, 339, 339, 378, 378, 387, 387, 406, 406, 445, 445, 461, 461, 485, 485, 508, 508, 524, 524, 580, 580, 631, 631, 648, 648, 674, 674, 727, 727, 783, 783]}, "(ζ, ζ, 0)": {"ζ = 0": [0, 0, 0, 111, 112, 136, 136, 137, 166, 209, 233, 243, 254, 254, 268, 273, 276, 297, 297, 297, 298, 307, 333, 333, 344, 345, 357, 374, 387, 398, 416, 416, 418, 431, 431, 472, 496, 520, 529, 539, 540, 567, 571, 571, 577, 604, 617, 619, 682, 702, 709, 756, 759, 793], "ζ = 1/4*": [79, 97, 116, 134, 148, 155, 165, 169, 179, 196, 210, 210, 236, 250, 253, 276, 285, 287, 288, 292, 295, 300, 322, 337, 337, 357, 358, 368, 384, 391, 400, 420, 423, 436, 450, 473, 484, 499, 503, 508, 541, 548, 552, 573, 604, 604, 618, 644, 667, 708, 715, 749, 772, 786], "ζ = 1/2": [96, 96, 117, 117, 129, 129, 134, 134, 203, 203, 220, 220, 256, 256, 272, 272, 290, 290, 302, 302, 303, 303, 307, 307, 336, 336, 363, 363, 390, 390, 412, 412, 419, 419, 461, 461, 483, 483, 511, 511, 517, 517, 551, 551, 572, 572, 605, 605, 706, 706, 743, 743, 767, 767]}, "(0, 0, ζ)": {"ζ = 0": [0, 0, 0, 111, 111, 136, 136, 137, 166, 209, 233, 233, 254, 254, 254, 273, 273, 276, 297, 297, 298, 298, 319, 333, 344, 344, 345, 366, 387, 416, 416, 418, 431, 431, 472, 472, 496, 527, 539, 539, 558, 571, 571, 571, 604, 604, 617, 619, 682, 688, 703, 709, 766, 793], "ζ = 1/4*": [40, 40, 82, 100, 100, 143, 143, 144, 180, 191, 224, 224, 242, 250, 250, 274, 278, 278, 290, 299, 299, 306, 307, 332, 339, 339, 356, 377, 395, 415, 416, 416, 431, 432, 469, 469, 500, 522, 538, 538, 561, 570, 573, 573, 603, 603, 617, 619, 682, 688, 707, 714, 772, 791], "ζ = 1/2": [72, 72, 78, 78, 148, 148, 156, 156, 164, 164, 215, 215, 244, 244, 250, 250, 277, 277, 299, 299, 305, 305, 326, 326, 326, 326, 377, 377, 407, 407, 416, 416, 433, 433, 467, 467, 511, 511, 537, 537, 566, 566, 575, 575, 602, 602, 618, 618, 684, 684, 716, 716, 783, 783]}}, "density_of_states": {"bin_width_cm-1": 40, "percent_of_modes": [0, 1, 3, 8, 6, 6, 8, 11, 5, 7, 6, 6, 7, 4, 5, 5, 2, 3, 3, 4]}, "mean_frequency_cm-1": 392, "mean_frequency_by_element_cm-1": {"Fe": 242, "Ti": 297, "Sb": 234, "O": 459}, "debye_temperature_of_the_mean_frequency_K": 752, "widest_gap_cm-1": 0, "zero_point_energy_meV_per_atom": 72.9, "vibrational_free_energy_meV_per_atom": {"50 K": 73, "100 K": 72, "200 K": 65, "298 K": 52, "600 K": -24, "1000 K": -179}, "vibrational_entropy_J_per_K_mol_atoms": {"50 K": 0.5, "100 K": 3.0, "200 K": 9.8, "298 K": 16.3, "600 K": 30.9, "1000 K": 43.0}, "isochoric_heat_capacity_J_per_K_mol_atoms": {"50 K": 1.6, "100 K": 6.1, "200 K": 13.9, "298 K": 18.3, "600 K": 22.9, "1000 K": 24.2}, "isochoric_specific_heat_at_298_K_J_per_g_K": 0.513, "mean_on_site_force_constant_N_per_m": {"Fe": 232, "Ti": 301, "Sb": 551, "O": 227}, "rms_displacement_along_one_axis_at_298_K_Å": {"Fe": 0.064, "Ti": 0.062, "Sb": 0.052, "O": 0.071}, "rms_displacement_along_one_axis_at_0_K_Å": {"Fe": 0.039, "Ti": 0.039, "Sb": 0.028, "O": 0.053}, "rms_displacement_by_axis_at_298_K_Å": {"Fe": {"c": 0.056, "perpendicular to c": 0.068}, "Ti": {"c": 0.055, "perpendicular to c": 0.066}, "Sb": {"c": 0.048, "perpendicular to c": 0.054}, "O": {"c": 0.064, "perpendicular to c": 0.074}}}, "ground_state": {"method": "r²SCAN+U", "program": "dft", "energy_above_hull_meV_per_atom": 6, "magnetic_order": "antiferromagnetic"}, "notes_on_the_results": {"notes": ["The optical frequencies at Γ are without the shift of the longitudinal modes, which takes none above the highest.", "The zone's boundary is listed only where a wave doubles the cell. The softest mode there has 43% of its kinetic energy on Sb, 21% on Ti, 20% on O and 17% on Fe, and moves the atoms mostly perpendicular to c. Ti moves furthest.", "The spectrum has no gap wider than 6 cm⁻¹.", "The forces are those of its calculated antiferromagnetic order at 0 K."]}, "run_times": {"this_property": ["r²SCAN+U single point, 244 runs (spin-polarised): from 34 s (36 atoms, 64 k-points) to 2.9 min (72 atoms, 32 k-points) on 16 vCPUs, summing to 5.7 h.", "PBEsol+U single point (36 atoms, 24 k-points, spin-polarised): 29 s on 4 vCPUs (AMD EPYC).", "PBEsol+U single point (36 atoms, 96 k-points, spin-polarised): 32 s on 16 vCPUs (AMD EPYC).", "PBEsol+U relaxation (36 atoms, 24 k-points, spin-polarised, 6 steps): 17 s on 16 vCPUs (AMD EPYC).", "PBEsol+U single point with band energies, 2 runs (36 atoms, 96 k-points, spin-polarised): 17 s (bands at 5 k-points) and 63 s (bands at 68 k-points) on 16 vCPUs (AMD EPYC).", "PBEsol+U DFPT permittivity and Born charges with their ground state (36 atoms, 32 k-points, further k-points of its own for the field's response, spin-polarised): 87 s on 16 vCPUs (AMD EPYC).", "phonopy, phonon spectrum and thermal properties from given force constants (18 atoms): 4 s on 4 vCPUs (AMD EPYC).", "phonopy, phonon density of states from given force constants (18 atoms): 3 s on 4 vCPUs (AMD EPYC).", "phonopy, phonon dispersion from given force constants (18 atoms): 2 s on 4 vCPUs (AMD EPYC).", "Together these used 92 vCPU-hours."]}}